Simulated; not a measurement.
{"material": "amorphous SiO₂/largely crystalline HfO₂ with an oxide layer of 75% Ta and 25% B", "family": "dipole layers between amorphous silica and largely crystalline hafnia", "design": {"dopant": "Ta", "codopant": "B", "share": 25}, "added_cations_1e14_per_cm2": {"B": 1.81, "Ta": 5.44}, "method": "Learned potentials made this structure. NEP89 quenched the two films, and PET-MAD relaxed them, and then, with every mass set to 25 u, melted the middle of the stack at 5000 K, held it at 3200 K for 4.5 ps, cooled it to 1400 K in 9 ps and then to 100 K, and relaxed it. r²SCAN at 500 eV (PAW, Γ point, dipole correction) then relaxed it for up to 12 steps, towards 0.12 eV/Å. Atoms tagged 0 stayed where the potentials put them, and those tagged 2 moved as one body. The undoped stacks' and crystalline oxides' values were calculated beforehand in the DFT code, with the same PAW files. A threshold shift is the vacuum step of a blank, which is the same stack with a layer of HfO₂, less this stack's.", "check_against_measurements": "This method missed its check: for six elements, differences between mean shifts were 0.32 V off, where 0.25 was allowed and predicting no change gives 0.44. That supports a large change's direction, and not its size. The other quantities are unchecked.", "limits": "There is no silicon channel, gate metal or fixed charge, and the layer was put at the interface by hand. The potentials have no explicit long-range electrostatics. PET-MAD's energies favour large dipoles more than r²SCAN's do, so it probably exaggerates differences between layers. The slab's free faces can set its gap. The melt's height is fixed by an assumed volume for each oxide, which the added thickness mostly repeats.", "note": "This is one small glass. Its step scatters from glass to glass by 0.6 to 1.2 V, depending on the layer, so only the mean of many is a prediction. A state's shares are as the DFT code divides it among the atoms, and another division would give other shares.", "zero_of_the_shifts": "The blank only adds HfO₂ to HfO₂, which should shift nothing, yet its vacuum step lies 0.26 ± 0.05 V from that of the stack with no layer, for an unknown cause. So the zero of these shifts is unsure by about that much, and those from the blank were mostly more negative than the measured ones. This layer's mean shift is negative from the blank and positive from the stack with no layer, so the calculation doesn't show which way it moves a threshold.", "threshold_shift_of_all_cells_V": {"mean": -0.189, "standard_error": 0.071, "cells": 127, "mean_from_the_stack_with_no_layer": 0.075}, "r2SCAN": {"vacuum_step_hafnia_less_silica_eV": -0.163, "slab_gap_eV": 2.866, "highest_filled_state_shares": {"O": 0.95, "Si": 0.0, "Hf": 0.05, "Ta": 0.0, "B": 0.0}, "lowest_empty_state_shares": {"O": 0.36, "Si": 0.02, "Hf": 0.02, "Ta": 0.6, "B": 0.0}, "threshold_shift_V": -1.761, "largest_force_left_eV_per_angstrom": 0.114, "dopants": {"B": {"effective_coordination_number": 2.99, "oxygen_bond_angstrom": 1.372, "share_of_its_oxygens_on_Si": 0.33, "share_of_its_oxygens_on_Hf": 0.5}, "Ta": {"effective_coordination_number": 4.79, "oxygen_bond_angstrom": 1.921, "share_of_its_oxygens_on_Si": 0.31, "share_of_its_oxygens_on_Hf": 0.54}}, "Si_O_Si_bridges": 43, "oxygens_on_one_Si": 10, "O_O_bonds": 0}, "structure_from_the_learned_potentials": {"cell_angstrom": [10.5, 10.5, 29.0], "elements": "O O O O O Si O Si O O O O Si O Si O Si O Si O O O O Si O Si Si Si O Si O O O Si O Si Si O Si Si O O Si O O Si O Si O O O O O O O Si Si O O O O Si O O O O O O Si O O Si O O O O Hf O Hf Hf Hf Hf O O O O O O O Hf O O O O O O Hf O Hf Hf O O O O O O Hf O O O O Hf O Hf O O O Hf O Hf O O O O Hf O O O O O Hf Hf Hf O O Hf Hf O O Hf O Hf Hf Hf O O O O Ta O B O Ta O O O O O O Ta O O Ta O Ta Ta O B O O", "tags": "11101000101010011001111111101001000111111101001000110011101000000100001011211122222121222121112122121111212211212121222222112212221211111211211211111111111111111111111111", "positions_angstrom": [[5.084, 1.083, 10.411], [2.228, 7.89, 9.87], [5.184, 6.895, 10.621], [7.817, 4.798, 7.842], [0.162, 1.715, 11.703], [1.522, 1.25, 6.091], [5.402, 3.393, 7.585], [4.64, 0.647, 6.222], [8.616, 7.07, 16.407], [2.52, 8.545, 5.271], [4.346, 4.586, 9.671], [1.077, 5.396, 6.572], [4.836, 10.484, 9.244], [9.558, 6.74, 7.803], [8.636, 4.002, 6.686], [9.668, 0.963, 9.386], [3.29, 3.632, 12.669], [3.071, 0.876, 5.977], [10.462, 2.067, 8.444], [3.694, 5.145, 12.179], [9.501, 9.877, 18.307], [7.394, 6.896, 9.12], [4.546, 0.154, 12.803], [9.819, 5.658, 11.476], [0.524, 9.649, 10.819], [1.228, 8.206, 11.136], [4.618, 10.208, 14.352], [1.106, 8.886, 5.988], [7.241, 0.687, 18.212], [4.436, 5.568, 5.59], [0.708, 10.421, 5.528], [0.634, 3.086, 9.544], [4.964, 9.688, 5.588], [10.241, 6.297, 6.384], [1.336, 2.779, 5.485], [7.828, 0.518, 13.084], [4.861, 5.358, 11.034], [7.416, 9.479, 16.373], [5.235, 1.371, 11.99], [10.056, 0.44, 10.912], [9.067, 4.772, 17.987], [9.193, 5.142, 10.076], [2.011, 4.146, 6.118], [1.796, 8.184, 12.678], [1.316, 8.785, 7.615], [4.153, 4.334, 8.07], [2.359, 3.014, 11.523], [5.995, 3.208, 6.06], [0.04, 7.7, 5.606], [4.352, 5.691, 7.211], [0.1, 7.026, 11.141], [8.842, 0.03, 11.902], [7.597, 3.036, 5.955], [9.241, 5.176, 5.716], [3.255, 10.094, 9.261], [0.811, 3.083, 11.144], [6.436, 7.785, 10.052], [9.753, 3.099, 7.427], [7.456, 8.151, 11.274], [5.626, 4.54, 5.196], [3.855, 8.33, 7.51], [4.02, 8.399, 5.88], [4.667, 7.1, 5.144], [5.421, 1.825, 5.456], [1.115, 1.322, 7.636], [5.823, 9.185, 9.472], [2.792, 3.655, 7.471], [5.012, 0.698, 7.806], [2.661, 8.774, 8.532], [3.067, 4.83, 5.076], [6.802, 1.523, 12.359], [8.626, 5.834, 8.771], [5.92, 8.887, 18.774], [5.898, 5.923, 20.296], [2.326, 2.076, 23.923], [3.555, 2.787, 16.261], [4.167, 9.646, 19.617], [3.667, 7.602, 19.341], [7.576, 8.474, 23.496], [2.324, 5.887, 22.401], [0.575, 8.475, 23.499], [0.576, 3.223, 23.498], [7.576, 7.0, 22.108], [9.028, 1.84, 16.773], [0.575, 9.725, 21.914], [2.155, 5.531, 20.209], [0.576, 1.752, 22.108], [5.826, 7.329, 23.922], [0.576, 4.475, 21.915], [5.05, 4.274, 16.844], [9.323, 9.768, 23.869], [8.295, 1.107, 14.499], [5.68, 0.593, 15.206], [1.587, 1.85, 15.702], [9.324, 2.076, 23.922], [9.328, 5.749, 20.308], [4.076, 8.473, 23.499], [7.574, 1.751, 22.108], [5.949, 2.064, 18.965], [5.824, 5.887, 22.4], [6.85, 6.938, 14.07], [0.486, 3.955, 16.269], [4.717, 3.715, 18.85], [0.631, 8.604, 16.128], [2.325, 7.327, 23.924], [1.255, 0.788, 17.884], [5.824, 0.638, 22.398], [9.325, 7.327, 23.924], [5.81, 0.434, 20.287], [9.764, 8.422, 13.655], [4.073, 4.473, 21.917], [0.58, 10.224, 19.705], [7.575, 9.724, 21.912], [2.517, 7.408, 17.668], [4.073, 9.723, 21.915], [0.462, 3.055, 18.93], [2.323, 9.768, 23.872], [2.324, 0.638, 22.399], [0.575, 7.002, 22.109], [9.325, 0.639, 22.397], [5.825, 2.078, 23.923], [5.824, 4.519, 23.874], [9.29, 0.434, 20.38], [8.149, 7.824, 18.889], [7.575, 3.223, 23.499], [4.075, 1.751, 22.109], [6.434, 5.633, 17.657], [4.075, 7.0, 22.112], [7.573, 4.474, 21.915], [2.322, 4.518, 23.875], [6.726, 7.721, 17.292], [9.325, 5.888, 22.399], [7.726, 9.786, 19.595], [3.501, 5.568, 17.645], [6.248, 2.588, 16.924], [9.891, 8.071, 17.702], [4.066, 5.492, 19.65], [9.324, 4.517, 23.872], [2.458, 0.205, 20.247], [7.591, 5.088, 19.465], [5.826, 9.769, 23.871], [0.381, 4.98, 19.394], [9.48, 5.249, 16.085], [4.075, 3.223, 23.5], [7.146, 9.581, 13.483], [3.098, 9.408, 17.633], [2.801, 7.475, 15.413], [4.857, 7.572, 16.474], [0.206, 2.376, 17.182], [2.604, 3.492, 14.139], [4.136, 7.862, 15.372], [4.248, 0.958, 18.253], [0.971, 7.809, 14.439], [5.466, 4.671, 14.833], [0.684, 6.298, 17.773], [0.224, 4.397, 11.913], [6.21, 4.849, 11.868], [3.236, 0.027, 15.161], [8.656, 6.021, 12.556], [7.323, 0.848, 16.222], [7.371, 3.205, 19.605], [4.626, 2.74, 12.57], [2.94, 0.674, 16.931], [0.339, 6.151, 14.697], [6.842, 5.098, 13.691], [8.054, 7.997, 13.026], [4.658, 8.589, 14.345], [2.558, 2.796, 15.311], [8.226, 4.412, 14.739], [1.008, 8.412, 19.001]]}, "structure_after_r2SCAN": {"cell_angstrom": [10.5, 10.5, 29.0], "elements": "O O O O O Si O Si O O O O Si O Si O Si O Si O O O O Si O Si Si Si O Si O O O Si O Si Si O Si Si O O Si O O Si O Si O O O O O O O Si Si O O O O Si O O O O O O Si O O Si O O O O Hf O Hf Hf Hf Hf O O O O O O O Hf O O O O O O Hf O Hf Hf O O O O O O Hf O O O O Hf O Hf O O O Hf O Hf O O O O Hf O O O O O Hf Hf Hf O O Hf Hf O O Hf O Hf Hf Hf O O O O Ta O B O Ta O O O O O O Ta O O Ta O Ta Ta O B O O", "tags": "11101000101010011001111111101001000111111101001000110011101000000100001011211122222121222121112122121111212211212121222222112212221211111211211211111111111111111111111111", "positions_angstrom": [[5.064, 1.205, 10.285], [2.3, 7.792, 9.796], [5.206, 6.972, 10.564], [7.817, 4.798, 7.842], [0.495, 1.468, 11.557], [1.522, 1.25, 6.091], [5.402, 3.393, 7.585], [4.64, 0.647, 6.222], [8.815, 6.984, 16.113], [2.52, 8.545, 5.271], [4.363, 4.622, 9.648], [1.077, 5.396, 6.572], [4.839, 10.5, 9.238], [9.558, 6.74, 7.803], [8.636, 4.002, 6.686], [9.685, 0.926, 9.322], [3.36, 3.734, 12.562], [3.071, 0.876, 5.977], [10.462, 2.067, 8.444], [3.787, 5.25, 12.13], [9.668, 9.68, 18.042], [7.394, 6.916, 9.061], [4.618, 0.168, 12.592], [9.868, 5.538, 11.48], [0.446, 9.421, 10.622], [1.294, 8.088, 11.049], [4.694, 10.129, 14.106], [1.106, 8.886, 5.988], [7.443, 0.628, 17.908], [4.436, 5.568, 5.59], [0.708, 10.421, 5.528], [0.603, 3.09, 9.533], [4.964, 9.688, 5.588], [10.241, 6.297, 6.384], [1.336, 2.779, 5.485], [7.861, 0.55, 12.867], [4.923, 5.429, 10.958], [7.545, 9.419, 16.022], [5.271, 1.442, 11.857], [10.155, 0.318, 10.781], [9.265, 4.682, 17.662], [9.198, 5.142, 10.061], [2.011, 4.146, 6.118], [1.92, 8.269, 12.534], [1.316, 8.785, 7.615], [4.153, 4.334, 8.07], [2.409, 3.196, 11.393], [5.995, 3.208, 6.06], [0.04, 7.7, 5.606], [4.352, 5.691, 7.211], [0.347, 6.77, 11.172], [8.892, 0.065, 11.73], [7.597, 3.036, 5.955], [9.241, 5.176, 5.716], [3.263, 10.076, 9.284], [0.857, 2.984, 11.118], [6.488, 7.828, 10.024], [9.753, 3.099, 7.427], [7.56, 8.107, 11.219], [5.626, 4.54, 5.196], [3.855, 8.33, 7.51], [4.02, 8.399, 5.88], [4.667, 7.1, 5.144], [5.421, 1.825, 5.456], [1.115, 1.322, 7.636], [5.877, 9.249, 9.488], [2.792, 3.655, 7.471], [5.012, 0.698, 7.806], [2.661, 8.774, 8.532], [3.067, 4.83, 5.076], [6.849, 1.582, 12.163], [8.626, 5.834, 8.771], [6.122, 8.868, 18.404], [6.127, 5.917, 19.94], [2.557, 2.08, 23.551], [3.66, 2.738, 16.032], [4.373, 9.618, 19.267], [3.903, 7.557, 19.009], [7.806, 8.477, 23.124], [2.555, 5.891, 22.029], [0.806, 8.478, 23.127], [0.806, 3.227, 23.126], [7.807, 7.004, 21.736], [9.188, 1.737, 16.503], [0.806, 9.729, 21.542], [2.389, 5.535, 19.878], [0.807, 1.756, 21.736], [6.057, 7.332, 23.55], [0.807, 4.479, 21.544], [5.18, 4.23, 16.571], [9.554, 9.771, 23.497], [8.371, 1.145, 14.253], [5.708, 0.507, 15.017], [1.723, 1.776, 15.406], [9.555, 2.08, 23.55], [9.575, 5.767, 19.929], [4.307, 8.477, 23.127], [7.805, 1.754, 21.736], [6.14, 2.025, 18.647], [6.055, 5.891, 22.028], [6.945, 6.913, 14.049], [0.653, 3.861, 15.935], [4.888, 3.65, 18.565], [0.782, 8.493, 15.96], [2.556, 7.33, 23.552], [1.406, 0.703, 17.559], [6.055, 0.642, 22.026], [9.556, 7.33, 23.552], [6.027, 0.395, 19.938], [9.846, 8.44, 13.496], [4.304, 4.477, 21.545], [0.789, 10.151, 19.377], [7.806, 9.728, 21.54], [2.704, 7.35, 17.396], [4.304, 9.727, 21.543], [0.697, 2.982, 18.622], [2.554, 9.772, 23.5], [2.555, 0.642, 22.027], [0.806, 7.005, 21.737], [9.556, 0.642, 22.025], [6.056, 2.081, 23.551], [6.055, 4.523, 23.502], [9.506, 0.428, 20.003], [8.252, 7.675, 18.581], [7.806, 3.226, 23.127], [4.306, 1.755, 21.737], [6.596, 5.568, 17.315], [4.306, 7.004, 21.74], [7.804, 4.478, 21.543], [2.553, 4.522, 23.503], [6.884, 7.669, 16.933], [9.556, 5.891, 22.027], [7.928, 9.708, 19.276], [3.697, 5.506, 17.336], [6.392, 2.516, 16.601], [10.059, 7.837, 17.547], [4.3, 5.451, 19.341], [9.555, 4.52, 23.5], [2.662, 0.18, 19.887], [7.812, 5.078, 19.126], [6.056, 9.772, 23.5], [0.641, 4.876, 19.157], [9.638, 5.141, 15.773], [4.306, 3.226, 23.128], [7.161, 9.624, 13.263], [3.259, 9.356, 17.339], [2.929, 7.374, 15.117], [4.978, 7.542, 16.173], [0.359, 2.295, 16.893], [2.657, 3.585, 14.003], [4.253, 7.784, 15.063], [4.446, 0.899, 17.924], [1.09, 7.778, 14.258], [5.5, 4.667, 14.573], [0.917, 6.166, 17.512], [0.05, 4.143, 11.937], [6.304, 4.888, 11.688], [3.275, -0.118, 14.869], [8.715, 6.028, 12.511], [7.431, 0.808, 15.96], [7.552, 3.193, 19.236], [4.661, 2.793, 12.463], [3.103, 0.617, 16.62], [0.466, 6.101, 14.387], [6.938, 5.092, 13.519], [8.107, 8.019, 13.002], [4.756, 8.512, 14.019], [2.64, 2.795, 15.11], [8.28, 4.303, 14.528], [1.223, 8.311, 18.749]]}, "run_times": ["melt and quench of 2 cells with the learned potential PET-MAD, 64 runs (170 atoms): 2,229 to 7,857 s each on 4 vCPUs (AMD EPYC, Intel Xeon).", "r²SCAN relaxation, 128 runs (170 atoms): 117 to 1,176 s each on 16 vCPUs (AMD EPYC, Intel Xeon).", "HSE06 single point, 4 runs (170 atoms): 427 to 1,407 s each on 16 vCPUs (AMD EPYC, Intel Xeon)."]}